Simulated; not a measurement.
{"formula": "LaAg2Sn2", "space_group": "P2_1/m", "property": "relaxed structure and formation energy", "method": {"name": "r²SCAN", "program": "dft", "known_error": "On alloys and other crystals with few anions or none in our tests, it missed measured formation enthalpies by 0.05 eV per atom and volumes by 1.5% on average. Its competing phases and elements may have used any of our builds. Put on one zero, their energies agreed within 0.13 meV per atom in nine of ten, but about one magnetic run in fifty ended in another state."}, "notes": ["The values with spin–orbit coupling rest on a further run, with no atom moved. All the others leave it out.", "The hull is built from a list of measured and predicted phases of these elements, in the same method. Most of those were relaxed by a learned potential and then loosely by DFT, which in a few left the potential's cell as it was.", "In our tests the cohesive energies of 22 transition metals missed by 0.4 eV per atom on average, and a compound carries its elements' errors in proportion.", "The states at the Fermi level are averaged over about 0.1 eV.", "A label such as Ag1 counts that element's sites, in the structure's order.", "The formation energy is relative to double hcp La, fcc Ag and grey Sn.", "r²SCAN puts grey tin, the reference for Sn, about 0.1 eV per atom too far below white tin, the metal (against the real difference in Mehl et al., arXiv:2010.07168). So a metal's formation energy can be about 0.1 eV too high for each Sn atom, as our fit to measured intermetallics also finds, with a wide scatter. That changes its energy above the hull only where elemental Sn is a competing phase."], "structure": {"cell": {"a": 4.617, "b": 4.587, "c": 11.653, "beta": 91.05}, "sites": [["La", "2e", 0.2389, 0.25, 0.2592], ["Ag", "2e", 0.2799, 0.25, 0.8609], ["Ag", "2e", 0.743, 0.25, 0.5006], ["Sn", "2e", 0.2495, 0.25, 0.6333], ["Sn", "2e", 0.7722, 0.25, -0.0004]], "relaxed_in": "r²SCAN", "before_relaxation": {"source": "a calculated one from the Open Quantum Materials Database", "space_group": "P2_1/m", "cell": {"a": 4.667, "b": 4.669, "c": 11.424, "beta": 90.99}, "sites": [["La", "2e", 0.2442, 0.25, 0.2577], ["Ag", "2e", 0.2874, 0.25, 0.8625], ["Ag", "2e", 0.7206, 0.25, 0.4988], ["Sn", "2e", 0.2259, 0.25, 0.6313], ["Sn", "2e", 0.7775, 0.25, 0.0015]]}}, "values": {"formation_energy_eV_per_atom": -0.449, "energy_above_hull_meV_per_atom": 25, "cohesive_energy_eV_per_atom": 3.69, "band_gap_eV": 0.0, "states_at_fermi_level_per_eV_per_atom": 0.41, "unenhanced_sommerfeld_coefficient_mJ_per_K2_per_mol_of_atoms": 0.97, "density_g_per_cm3": 7.97, "volume_Å3_per_atom": 24.68, "magnetic_order": "none", "formation_energy_with_spin_orbit_eV_per_atom": -0.451, "band_gap_with_spin_orbit_eV": 0.0, "states_at_fermi_level_with_spin_orbit_per_eV_per_atom": 0.41, "dimensions_of_bonding": 3, "is_polar": false, "nearest_neighbours_Å": {"Ag–Sn": 2.65, "La–Sn": 3.47}, "neighbours": {"La": "8 Sn at 3.47 to 3.94 Å and 8 Ag at 3.50 to 3.66 Å [1 more Sn at 4.36 Å]", "Ag1": "5 Sn at 2.65 to 2.87 Å and 4 La (2 at 3.50 and 2 at 3.58 Å)", "Ag2": "4 Sn (2 at 2.77 and 2 at 2.78 Å), 4 Ag (2 at 3.21 and 2 at 3.30 Å) and 4 La (3 at 3.62 and 1 at 3.66 Å)", "Sn1": "5 Ag (1 at 2.65, 2 at 2.77 and 2 at 2.78 Å) and 4 La (2 at 3.47 and 2 at 3.51 Å)", "Sn2": "4 Ag (1 at 2.76, 2 at 2.82 and 1 at 2.87 Å), 4 Sn (2 at 3.11 and 2 at 3.40 Å) and 4 La (1 at 3.68, 2 at 3.79 and 1 at 3.94 Å) [distorted cuboctahedron]"}, "lowest_mixture_of_other_formulas": [{"formula": "La2Ag3Sn6", "space_group": "Cmcm", "share_of_atoms": 0.44, "formation_energy_eV_per_atom": -0.433, "structure_is_by_analogy": true}, {"formula": "La3Ag4Sn4", "space_group": "Immm", "share_of_atoms": 0.44, "formation_energy_eV_per_atom": -0.645, "structure_is_from": "the Materials Project"}, {"formula": "Ag", "share_of_atoms": 0.12}], "energy_above_that_mixture_meV_per_atom": 25}, "notes_on_the_results": {"notes": ["DFT reaches this structure both by itself and after a learned potential has taken the relaxation's first steps. No distortion of lower symmetry was looked for, except any that an order of spins or orbitals brings, so the crystal may be unstable against one.", "Another structure of this formula, one built by analogy with a form of LaAg₂Ge₂, in space group I4/mmm, lies 25 meV per atom below the crystal. That structure has a formation energy of −0.475 eV per atom and 24.6 Å³ per atom, and is listed with 5 atoms in its primitive cell. On its own mesh of k-points, that structure's gap is zero in r²SCAN.", "No lower state came from starting with parallel or opposed spins."]}, "run_times": {"relaxation_and_ground_state": ["The learned potential PET-MAD, first guess at the structure, which DFT may not use (10 atoms): 15 s on 4 vCPUs (AMD EPYC).", "r²SCAN single point, 4 runs (10 atoms): from 16 s (128 k-points, light settings) to 26 s (40 k-points, spin-polarised) on 4 vCPUs (Intel Xeon), summing to 83 s.", "r²SCAN single point, 9 runs: from 9 s (10 atoms, 120 k-points, spin-polarised, light settings) to 45 s (20 atoms, 64 k-points, spin-polarised, light settings) on 16 vCPUs (Intel Xeon), summing to 3.6 min.", "r²SCAN relaxation, 3 runs (10 atoms): from 12 s (60 k-points, 4 steps) to 32 s (168 k-points, 8 steps) on 16 vCPUs (Intel Xeon), summing to 74 s.", "r²SCAN single point with band energies (10 atoms, 196 k-points, bands at 254 k-points): 24 s on 16 vCPUs (Intel Xeon).", "r²SCAN single point with density of states (10 atoms, 96 k-points, 768-point k-mesh for the density of states): 25 s on 16 vCPUs (Intel Xeon).", "r²SCAN+SOC single point with density of states (10 atoms, 96 k-points, 768-point k-mesh for the density of states): 1.8 min on 16 vCPUs (Intel Xeon).", "Together these used 2.1 vCPU-hours."]}}